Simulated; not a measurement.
{"defect": "interstitial Ga", "place": "2.3 Å into the amorphous SiO₂ from interface 2, amorphous InGaZnO₄ over amorphous SiO₂", "stack": "amorphous SiO₂ on amorphous InGaZnO₄ (model 2)", "series": ["interstitial Ga in a stack of amorphous SiO₂ on amorphous InGaZnO₄ (model 2), by its depth at interface 2, amorphous InGaZnO₄ over amorphous SiO₂"], "model": "The clean cell has 245 atoms and is 11.0 × 11.0 Å in the plane. It repeats 14 Å of amorphous InGaZnO₄ and 13 Å of amorphous SiO₂, with no vacuum. The periodic stack has 14 Å of amorphous InGaZnO₄ and 13 Å of amorphous SiO₂, with two abrupt interfaces and no hydrogen. Both glasses were melted and quenched together, with walls to keep their cations from mixing, on the learned potential NEP89, and then annealed on the learned potential PET-MAD, while a restraint kept the layers from polarising along the normal. This one was chosen from 8 that r²SCAN relaxed, by their energies, gaps, built-in fields and odd coordinations. r²SCAN aged it by keeping whichever of 280 local disturbances lowered it, and relaxed its atoms and its period at a fixed area. It is one model of many possible local structures.", "method": "Plane-wave PAW DFT in our DFT code, with waves that fade out about a cutoff of 510 eV and end at 561, the one k-point (¼, ¼, ¼) and 0.01 eV of Gaussian smearing. The meta-GGA r²SCAN and the screened hybrid HSE06 each relaxed all the atoms, at a fixed lattice. The learned potential PET-MAD, which knows no charge, relaxed 82 starts near this site and proposed 32 forms. Rough neutral single points, and then the relaxed states' orbitals, suggested which charges could be stable with the Fermi level between about -1.1 and 4.3 eV on HSE06's scale below. No charge past ±4 was tried, nor past ±2 in a cell that differs from the clean one only by an O atom or an added H. r²SCAN relaxed the likeliest forms, and some that were built by rule, with the charge +3, +2, +1 or 0. In each charge that it held, it also relaxed any new form among the lowest two that another learned potential found from those forms and 32 or more distortions. That search had two rounds, whose starts and forms are counted together, repeats included. The second had more and other distortions, and handed up to twice as many forms to r²SCAN. HSE06 relaxed the lowest of them and further starts, with the charge +3, +2 or +1. Each charge's lowest state was then solved again, in every functional, with a free spin and a search for lower electronic states. A charge counts only if it stays at the defect. Its periodic images are removed by this study's own solution of Komsa and Pasquarello's model, with a Gaussian charge and a fitted dipole between layers of calculated permittivity, lined up at the far atoms. As a check, HSE06 relaxed each state again in a cell of twice the area, without that search. A layer's band edges are calculated apart, in the same functional on a k-mesh, and lined up by the potential at its inner atoms. They are the bulk material's, and lack a thin layer's confinement, though a monolayer's are those of the lone sheet. A crystal's have r²SCAN's shift from spin–orbit coupling, which nothing else has, and a glass's lie in the tails of its bands. No energy has vibrations or temperature.", "known_errors": "Against 10 measured levels of dangling bonds at Si and SiC under SiO₂, HSE06 was 0.58 eV off on average (28% of the gap). That failed our check, as it did no better between like cases than predicting no change. On Si its +1/0 levels were on average 0.31 eV too low (28%), and its 0/−1 levels 0.13 eV too high (12%). Against 46 measured levels of main-group defects in bulk crystals, placed in the middle of such stacks' channels, HSE06 gave a value for 43, and was 0.13 eV off on average (7% of the gap). That missed our marks, but beat predicting no change between like cases. Against 24 measured levels of transition metals placed likewise, HSE06 was 0.18 eV off on average (13% of the gap). That passed our check. Against 9 measured levels in insulators, which are less surely assigned, HSE06 gave a value for 7, and was 0.54 eV off on average (8% of the insulator's calculated gap), mostly too low. That missed our marks, but beat predicting no change between like cases. Against 36 measured valence offsets at insulators, HSE06 was 0.73 eV off on average (36% of their size), mostly too low. That missed our marks, but beat predicting no change between like cases. HSE06's isotropic hyperfine couplings were a median of 22% from 9 measured ones. That missed our marks, but beat predicting no change between like cases. This stack's HSE06 barrier for holes from amorphous InGaZnO₄ into amorphous SiO₂, as a mean over its interfaces, is 0.48 eV (30%) under one laboratory's measurement. A 4×4 k-mesh moved r²SCAN's formation energies of seven defects by up to 0.03 eV (about 1%) in a stack on Si that is 12 Å wide, and a Si vacancy's by 0.18 eV (about 5%) in one of 11 Å. The search for forms had one round unless the method says two, and it can miss a lower one, above all in a glass. After one round, a harder search put some charge over 0.1 eV lower in r²SCAN in 18 of 70 random defects, by 0.55 eV on average (19% of those formation energies) and up to 1.3. After two, a third round did so in 8 of 50 others, by 0.47 eV on average (23% of those formation energies) and up to 1.0. A state with fewer than two unpaired electrons had our DFT code's light search for lower electronic states, and its standard one lowered none of 180 such states. In 139 defects, VASP's r²SCAN levels on the same structures differed by 0.02 eV on average (0.8% of the first layer's HSE06 gap).", "notes": ["In charge +1 the atoms ended in different forms in HSE06 and r²SCAN, so part of their difference is one of structure.", "A cell of twice the area moves HSE06's energy of charge +3 by +0.19 eV, so the values aren't converged to better than that.", "The defect may have further levels in its own layer's wider gap, since a charge whose orbital lies in the bands of amorphous InGaZnO₄ can't be kept on it here.", "In charge +3 it lies 1.2 Å into the amorphous InGaZnO₄ from interface 2, amorphous InGaZnO₄ over amorphous SiO₂.", "In charge +2 it lies 0.1 Å into the amorphous InGaZnO₄ from interface 2, amorphous InGaZnO₄ over amorphous SiO₂.", "At a level outside the gap of amorphous InGaZnO₄, one of the two charges would in time give its carrier to those bands. It stays at the defect here, since this thin cell's gap is wider or its own atoms hold it."], "conventions": "Edges, levels and orbitals count from each functional's own valence edge of amorphous InGaZnO₄, where that layer comes nearest to the defect. A formation energy has the Fermi level there, and exchanges atoms with α-Ga. A solid element has its r²SCAN structure, a dense k-mesh, and no spin unless it's Cr, Mn, Fe, Co or Ni. A hybrid's energy for a metal is a doubtful zero, as the program often warned there of an unstable state, and its search lowered Co and Ni by 0.1 to 0.3 eV an atom. Atoms keep their numbers in the clean stack. The near atoms' places count from the defect's centre, with z across the layers. Each is at its periodic image nearest that, so a bond may cross the cell's edge. An IAO charge is an atom's charge in our DFT code's intrinsic atomic orbitals. A distortion includes any shift of whole layers against each other, which so small a cell can exaggerate.", "band_edges_eV": {"HSE06": {"amorphous InGaZnO₄": {"valence": 0.0, "conduction": 2.62}, "amorphous SiO₂": {"valence": -0.85, "conduction": 6.62}}, "HISS": {"amorphous InGaZnO₄": {"valence": 0.0, "conduction": 3.55}, "amorphous SiO₂": {"valence": -1.0, "conduction": 7.54}}, "TASK": {"amorphous InGaZnO₄": {"valence": 0.0, "conduction": 2.47}, "amorphous SiO₂": {"valence": -1.07, "conduction": 7.43}}, "r²SCAN": {"amorphous InGaZnO₄": {"valence": 0.0, "conduction": 1.51}, "amorphous SiO₂": {"valence": -0.83, "conduction": 5.53}}}, "lowest held charges as the Fermi level rises through the gap of amorphous InGaZnO₄": {"HSE06": ["+3", "+1"], "HISS": ["+3", "+1"], "TASK": ["+3", "+1"], "r²SCAN": ["+3", "+1"]}, "charge_transition_levels": [{"charges": "+3/+2", "eV": {"HSE06": 2.83, "HISS": 3.4, "TASK": 1.77, "r²SCAN": 1.86}, "against amorphous InGaZnO₄": {"over the conduction edge": ["HSE06", "r²SCAN"], "in the gap": ["HISS", "TASK"]}, "in_HSE06": {"both_charges_can_be_the_lowest": false, "mass_weighted_distortion_angstrom_root_u": 16.8, "note": "The two charges differ in their bonds, so the distortion and any relaxation energy include that rebonding, which may have a barrier.", "from the edges of amorphous InGaZnO₄, eV": {"over_valence": 2.83, "under_conduction": -0.21}, "from the edges of amorphous SiO₂, eV": {"over_valence": 3.69, "under_conduction": 3.79}, "at the fixed atoms of charge +2": {"vertical_level_eV": 0.28, "relaxation_energy_eV": 2.55}, "eV in a cell of twice the area": 2.77}}, {"charges": "+3/+1", "eV": {"HSE06": 2.31, "HISS": 2.82, "TASK": 1.52, "r²SCAN": 1.44}, "against amorphous InGaZnO₄": {"in the gap": ["HSE06", "HISS", "TASK", "r²SCAN"]}, "in_HSE06": {"both_charges_can_be_the_lowest": true, "mass_weighted_distortion_angstrom_root_u": 34.0, "note": "The two charges differ in their bonds, so the distortion and any relaxation energy include that rebonding, which may have a barrier.", "from the edges of amorphous InGaZnO₄, eV": {"over_valence": 2.31, "under_conduction": 0.32}, "from the edges of amorphous SiO₂, eV": {"over_valence": 3.16, "under_conduction": 4.31}, "eV in a cell of twice the area": 2.21}}, {"charges": "+2/+1", "eV": {"HSE06": 1.78, "HISS": 2.23, "TASK": 1.28, "r²SCAN": 1.01}, "against amorphous InGaZnO₄": {"in the gap": ["HSE06", "HISS", "TASK", "r²SCAN"]}, "in_HSE06": {"both_charges_can_be_the_lowest": false, "mass_weighted_distortion_angstrom_root_u": 22.7, "note": "The two charges differ in their bonds, so the distortion and any relaxation energy include that rebonding, which may have a barrier.", "from the edges of amorphous InGaZnO₄, eV": {"over_valence": 1.78, "under_conduction": 0.84}, "from the edges of amorphous SiO₂, eV": {"over_valence": 2.63, "under_conduction": 4.84}, "eV in a cell of twice the area": 1.64}}], "U = E(q+1) + E(q−1) − 2E(q), in eV, by q": {"+2": {"HSE06": -1.05, "HISS": -1.17, "TASK": -0.49, "r²SCAN": -0.85}}, "charges_tried_and_not_held": {"r²SCAN": {"0": "an electron lay in the stack's own empty states, wholly or in part"}}, "agreement_of_the_functionals": {"formation_energies_of_one_sign": "3 of 3"}, "run_times": ["r²SCAN relaxation in our DFT code, 20 runs (245 to 246 atoms): 64 to 2,042 s each on 16 vCPUs (AMD EPYC, Intel Xeon).", "search of the defect's forms with the learned potential PET-MAD, 2 runs (246 atoms): 504 to 513 s each on 16 vCPUs (AMD EPYC).", "r²SCAN single point with a search for lower states in our DFT code, 4 runs (245 to 246 atoms): 119 to 632 s each on 16 vCPUs (AMD EPYC, Intel Xeon).", "r²SCAN rough single points on the proposed forms in our DFT code, 8 runs (246 atoms): 105 to 456 s each on 16 vCPUs (AMD EPYC, Intel Xeon, Intel Xeon 6975P-C).", "relaxations with a learned potential, and not DFT, 6 runs (246 atoms): 9 to 21 s each on one shared H100.", "HSE06 relaxation in our DFT code, 3 runs (245 to 246 atoms): 499 to 838 s each on 16 vCPUs (AMD EPYC, AMD EPYC 9755, Intel Xeon).", "HSE06 single point with a search for lower states in our DFT code (245 atoms): 36 s on one H200.", "HSE06 relaxation in our DFT code, 2 runs (246 atoms): 728 to 1,026 s each on 32 vCPUs (AMD EPYC).", "HSE06 single point with a search for lower states in our DFT code, 6 runs (246 atoms): 598 to 6,518 s each on 32 vCPUs (AMD EPYC, AMD EPYC 9755).", "HISS single point with a search for lower states in our DFT code, 3 runs (246 atoms): 810 to 1,128 s each on 32 vCPUs (AMD EPYC, Intel Xeon).", "HISS single point with a search for lower states in our DFT code (245 atoms): 61 s on one H200.", "TASK single point with a search for lower states in our DFT code, 4 runs (245 to 246 atoms): 170 to 541 s each on 16 vCPUs (AMD EPYC, Intel Xeon).", "HSE06 relaxation in our DFT code (490 atoms): 28 s on one H200.", "HSE06 relaxation in our DFT code, 3 runs (491 atoms): 44 to 102 s each on one H100."]}